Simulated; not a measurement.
{"formula": "Ho7PtI12", "space_group": "R-3", "property": "magnetic ground state among collinear orders", "method": {"name": "r²SCAN+rVV10", "program": "our DFT code", "known_error": "On insulators without a U in our tests, it told rightly whether a magnet has a net moment or is an antiferromagnet in 124 of 135, missed measured ordered moments by 0.4 μB on average, and gave an order to 9 of 22 that really have none. Its competing phases and elements may have used one too. Put on one zero, their energies agreed within 0.13 meV per atom in nine of ten, but about one magnetic run in fifty ended in another state."}, "notes": ["The moments are spins alone, and a site's is that within a sphere whose radius is about 0.4 of its atom's shortest bond.", "A label such as Ho1 counts that element's sites, in the structure's order.", "The values with spin–orbit coupling rest on a further run, with no atom moved and the spins started along c. All the others leave it out. That run, and the one without it on the same k-points, are VASP's in r²SCAN, since our DFT code can't add it with our PAW files that hold 4f electrons in the core. VASP's hold them there too.", "Ho is calculated as trivalent, with its 4f electrons held in the core, so their moment and levels are left out. Its PAW file is pslibrary's, regenerated with an added f projector that was set by agreement with VASP.", "The ground state's values with spin–orbit coupling are our DFT code's without it, plus the changes that VASP finds in r²SCAN, since our DFT code can't add it with our PAW files that hold 4f electrons in the core."], "caution": "Some of these results are doubtful; see the notes after them.", "structure": {"cell": {"a": 15.391, "c": 10.447}, "sites": [["Ho", "3a", 0, 0, 0], ["Ho", "18f", 0.0446, 0.1593, 0.3516], ["Pt", "3b", 0, 0, 0.5], ["I", "18f", 0.0184, 0.5865, 0.161], ["I", "18f", 0.0524, 0.1858, 0.8417]], "relaxed_in": "r²SCAN+rVV10", "starting_structure": "a calculated one from the Materials Project"}, "values": {"magnetic_order_without_4f_moments": "antiferromagnetic", "kind_of_order_is_decided_in_this_method": true, "net_moment_without_4f_moments_μB_per_formula_unit": 0.0, "site_moments_without_4f_moments_μB": {"Ho1": [0.25, -0.25]}, "with_spin_orbit": {"sizes_of_spin_moments_without_4f_moments_μB": {"Ho": {"from": 0.02, "to": 0.25}}}, "without_it_on_the_same_k_points": {"sizes_of_spin_moments_without_4f_moments_μB": {"Ho": {"from": 0.02, "to": 0.25}}}, "list_of_orders": [{"order": "the ground state's order (spins opposed in 2/3 of the Ho1–Ho1 pairs at 9.54 Å)", "energy_meV_per_magnetic_atom": -1.3}, {"order": "spins opposed in 1/3 of the Ho1–Ho1 pairs at 9.54 Å", "energy_meV_per_magnetic_atom": -0.6}, {"order": "parallel spins", "energy_meV_per_magnetic_atom": 0}, {"order": "spins opposed in all of the Ho1–Ho1 pairs at 9.54 Å", "energy_meV_per_magnetic_atom": 0.2}]}, "ground_state": {"method": "r²SCAN+rVV10", "program": "our DFT code", "energy_above_hull_meV_per_atom": 7}, "notes_on_the_results": {"notes": ["By their coarse meshes of k-points, the list's energies can be several meV off.", "Its only moments lie outside the 4f shells of Ho. The real crystal's order would be set by the 4f moments, which are left out.", "Spins are opposed in 2/3 of the Ho1–Ho1 pairs at 9.54 Å and in none at 10.45 Å. The spins form alternating (110) layers, 7.7 Å apart. With its spins parallel, the net moment is 1.00 μB per formula unit, which counts the spin outside the spheres too. The spins lie 9.5 Å or more apart and hardly couple, so they would be paramagnetic at all but the lowest temperatures.", "This is the lowest state found from five collinear starts. The list's distances and energies, per magnetic atom, are from rougher runs with fewer k-points, on the structure relaxed from parallel spins. With the full k-points, and relaxed only where that promised a gain, this state lies 1.4 meV per magnetic atom below parallel spins. Relaxing this order promised next to no gain, so its structure is the one to which the parallel start relaxed. The list leaves out the state without moments, which lies at +70. The atoms that count as magnetic here are 1/7 of the Ho.", "The ground state's band edges weren't searched for again with spin–orbit coupling, so its gap with that may be too wide.", "In r²SCAN+rVV10, a gap as narrow as this crystal's is often half the real one, or less."]}}